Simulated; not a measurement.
{"formula": "HfO2", "space_group": "P2_1/c", "property": "a dopant's or impurity's charge states, levels and formation energy", "of": {"defect": "Mg on Hf's site"}, "series": ["Guests on Hf's site in HfO2 (P2_1/c)", "Mg on Hf's site in different crystals"], "results": {"r²SCAN": {"method": {"name": "r²SCAN supercell at one k-point, searched from several starting structures in PBEsol, corrected for its size, and set against HSE06's band edges, with the energies of the states that are stable or nearly so from a larger supercell of 144 atoms", "program": "VASP 6.6.1 for the supercells and the alignment of the band edges, and our DFT code for the host's permittivities, gap in HSE06 and competing phases, with our own scripts for the search, the relaxations and the size correction", "known_error": "As it's run here, against 16 measured levels of s and p elements on a site (12 in Si or Ge), this method was 0.09 eV off on average, or 7% of the gap (34% at worst), where guessing mid-gap is 31% off. That passed our mark. It gave no value for 2 more. The tests of the method as it's run here weren't blind: the calculation, and our rules for which values count, were refined after results on those cases had been seen, though nothing was fitted to them. Localised holes have come out as much as 0.8 eV too deep, which for Zn in Ga₂O₃ was 108% of the measured depth. Formation energies were checked only for 8 interstitial 3d metals in Si, and were 0.43 eV (16%) from measured ones on average, and mostly too low.", "formation_energies": "They are VASP's, all lowered by 0.10 eV, which is our DFT code's difference from it on single points at a charge of −2, each with its own elements. That is because VASP's PAW files here are lighter."}, "values": {"host_band_gap_in_HSE06_eV": 5.68, "stable_charges": [1, 0, -1, -2], "transition_levels": [{"charges": "+1/0", "above_valence_band_eV": 0.72, "below_conduction_band_eV": 4.96}, {"charges": "0/-1", "above_valence_band_eV": null, "below_conduction_band_eV": null}, {"charges": "-1/-2", "rests_on": "the carrier's orbital in the distorted cell without it, which avoids self-interaction", "above_valence_band_eV": 1.31, "below_conduction_band_eV": 4.37, "kind": "hole localised at the defect"}], "formation_energy_with_fermi_level_at_valence_band_top_eV": {"+1": 2.69, "0": 3.41, "-1": 4.35, "-2": 5.66}, "formation_energy_with_fermi_level_in_mid_gap_eV": -0.02, "growth_for_these_energies": {"favours_the_defect": "most", "chemical_potentials_from_elements_at_0_K_eV": {"Mg": -4.85, "Hf": -9.21}, "in_equilibrium_with": ["O₂ gas at 1000 K and 1 bar", "solid MgO from the Materials Project"]}, "unpaired_electrons": {"+1": 1, "0": 0, "-1": 1, "-2": 0}, "capture_of_a_carrier": {"charge_before": -1, "captures": "electron", "zero_phonon_line_eV": 4.37, "relaxation_energy_eV": 1.26, "mean_phonon_energy_meV": 51, "huang_rhys_factor": 24.5, "classical_barrier_to_nonradiative_capture_eV": 1.93, "emission_peak_if_radiative_eV": 3.11, "emission_width_at_300_K_eV": 0.69}, "further_charges_may_be_stable": true}, "bader_charges": {"method": "Bader's partition of r²SCAN's density in our DFT code, on VASP's structures and spins, in units of e. They are usually much smaller than formal charges.", "by_the_cell's_charge": {"+1": {"guest": 1.77, "atom_that_it_replaces": 2.73, "nearest_neighbours": [{"element": "O", "count": 7, "mean_charge": -1.13, "in_the_perfect_crystal": -1.37}]}, "0": {"guest": 1.78, "atom_that_it_replaces": 2.73, "nearest_neighbours": [{"element": "O", "count": 7, "mean_charge": -1.23, "in_the_perfect_crystal": -1.37}]}, "−2": {"guest": 1.78, "atom_that_it_replaces": 2.73, "nearest_neighbours": [{"element": "O", "count": 7, "mean_charge": -1.4, "in_the_perfect_crystal": -1.37}]}}}, "second_code": {"method": "Our DFT code repeated the stable states in r²SCAN as single points on VASP's structures and spins, with its own PAW files and its own energies of the elements. It then searched each for a lower electronic state, with the spin free and the atoms held. The structures, the band edges, any change in a larger supercell and any hydrogen-like estimate are taken from the first calculation, so those aren't checked. For a localised carrier only the closed shell at its structure was repeated, since its energy is taken from that.", "levels_above_valence_band": {"(+1/0)": {"VASP_eV": 0.72, "dft_eV": 0.81, "difference_as_percent_of_the_gap": 1.6}, "(−1/−2)": {"VASP_eV": 1.31, "dft_eV": 1.32, "difference_as_percent_of_the_gap": 0.2}}, "formation_energy_from_the_elements_in_mid_gap": {"VASP_eV": 4.45, "dft_eV": 4.34, "difference_as_percent": -2.4}, "search_by_charge": {"+1": "It found no state more than 0.05 eV lower.", "0": "It found no state more than 0.05 eV lower.", "−2": "It found no state more than 0.05 eV lower."}}, "g0w0": {"method": "Our DFT code ran G₀W₀ from r²SCAN, without spin–orbit coupling, on the host's own cell, with a k-mesh of 3×3×3, and on the defect's closed shells, with the supercell's 72 sites and one k-point. A closed shell's quasiparticle gives the level with the atoms held, and our own code corrects that for the cell's size, taking its charge as a point. VASP's energy of the relaxation that follows is added where an electron leaves, and subtracted where one arrives. A level that takes several electrons at once is the mean of its steps. These levels weren't converged in the cell's size or checked against measurements, and a d or f level can depend strongly on the functional from which G₀W₀ starts.", "host's_gap_eV": 6.11, "levels": {"(+1/0)": {"r²SCAN's_level_as_percent_of_HSE06's_gap": 13, "no_value_in_G₀W₀": "Some of the charge went to a band."}}}}, "HSE06": {"method": {"name": "HSE06 supercell at one k-point, with the atoms relaxed from where r²SCAN left them after a search in PBEsol, and also from where the other hybrid did, and corrected for its size, with r²SCAN's changes of energy in a larger supercell of 144 atoms", "program": "Our DFT code, after the semilocal runs in VASP 6.6.1, with our own scripts for the search, the relaxations and the size correction", "known_error": "As it's run here, against 18 measured levels of s and p elements on a site (13 in Si or Ge), this method was 0.08 eV off on average, or 9% of the gap (36% at worst), and mostly too high, where guessing mid-gap is 32% off. That passed our mark. The tests of the method as it's run here weren't blind: the calculation, and our rules for which values count, were refined after results on those cases had been seen, though nothing was fitted to them. It usually binds a localised hole less deeply than the study in r²SCAN does."}, "values": {"host_band_gap_eV": 5.72, "stable_charges": [1, 0, -2], "further_charges_may_be_stable": true, "transition_levels": [{"charges": "+1/0", "above_valence_band_eV": 0.88, "below_conduction_band_eV": 4.85}, {"charges": "0/-2", "above_valence_band_eV": 1.33, "below_conduction_band_eV": 4.39}]}}, "DD-RSH-CAM": {"method": {"name": "DD-RSH-CAM supercell at one k-point, with the atoms relaxed from where r²SCAN left them after a search in PBEsol, and also from where the other hybrid did, and corrected for its size, with r²SCAN's changes of energy in a larger supercell of 144 atoms", "program": "Our DFT code, after the semilocal runs in VASP 6.6.1, with our own scripts for the search, the relaxations and the size correction", "known_error": "As it's run here, against 16 measured levels of s and p elements on a site (13 in Si or Ge), this method was 0.10 eV off on average, or 10% of the gap (42% at worst), and mostly too high, where guessing mid-gap is 31% off. That passed our mark. It gave no value for 2 more. The tests of the method as it's run here weren't blind: the calculation, and our rules for which values count, were refined after results on those cases had been seen, though nothing was fitted to them. Localised holes have come out over 1 eV too deep, which for Li in MgO is over 150% of the measured depth."}, "values": {"host_band_gap_eV": 6.84, "stable_charges": [1, 0, -2], "further_charges_may_be_stable": true, "transition_levels": [{"charges": "+1/0", "above_valence_band_eV": 1.7, "below_conduction_band_eV": 5.14}, {"charges": "0/-2", "above_valence_band_eV": 2.08, "below_conduction_band_eV": 4.77}]}}}, "agreement": "The functionals r²SCAN, HSE06 and DD-RSH-CAM agree that this defect can turn positive (a donor level) or negative (an acceptor level), but not on its charges: in r²SCAN it is stable at a charge of +1, 0, −1 and −2; in HSE06 and DD-RSH-CAM at +1, 0 and −2. A level counts here however deep it is, and needn't dope the crystal. Further charges may be stable in each. Of the levels that can be compared, (+1/0) differs most: r²SCAN, HSE06 and DD-RSH-CAM put it 13%, 15% and 25% of the way up their gaps, and differ by 12% of the gap. Levels that aren't settled in r²SCAN are left out of this comparison, and may differ more. These results aren't independent: the hybrids start from r²SCAN's structures and spins, or from each other's, and try no other charge, and r²SCAN takes HSE06's band edges.", "formation_energy_from_the_elements_in_mid_gap": {"about": "The guest comes from its element at 0 K, and any atom that it replaces returns to its own, so no compound limits their chemical potentials. The Fermi level is in the middle of HSE06's gap, and each method has its own lowest charge there. The elements have r²SCAN's structures and magnetic orders in each method, but for weak moments and moves worth under 0.05 eV, and any change that r²SCAN found in a larger supercell is added in each. Unless it's noted otherwise, the r²SCAN and rev-vdW-DF2 values are VASP's, shifted by our DFT code's difference from it on single points in r²SCAN. The HSE06 value comes from the same code and supercells as its levels, with no dispersion forces. The rev-vdW-DF2 value comes from single points in VASP on r²SCAN's structures and spins, at each charge within 0.5 eV of the lowest in r²SCAN. HSE06's and rev-vdW-DF2's formation energies haven't been checked against measurements. HSE06's value rests on elemental Hf, and a hybrid is poorly suited to a metal with partly filled d bands.", "r²SCAN": {"program": "VASP, shifted towards our DFT code", "charge": -2, "energy_eV": 4.34}, "HSE06": {"program": "our DFT code", "charge": -2, "energy_eV": 4.53, "by_charge_with_fermi_level_at_valence_band_top_eV": {"+1": 6.72, "0": 7.59, "−2": 10.25}}, "rev-vdW-DF2": {"program": "VASP, shifted towards our DFT code", "charge": -2, "energy_eV": 3.95}, "agreement": {"on_the_sign": "they agree", "spread_eV": 0.58, "spread_as_percent_of_the_mean_size": 14}}, "explaining_quantities": {"about": "These are for the first supercell, and the charges that came out stable, except those whose energy is only an estimate. Each functional relaxes from the last one's structure, and stops once it's predicted to gain under 8 meV more (16 in r²SCAN, after its first step), so distances may be a few hundredths of an Å off its own minimum, or still the last one's. One k-point can split bonds that should be equal, by as much as 6% for a soft centre in a narrow gap, and so a splitting of that size doesn't show a real distortion. A guest's move off its site may be false too. Orbitals are Kohn–Sham ones at the supercell's one k-point, which misses the band edges, and count from that functional's own valence-band top with no correction for the cell's charge, so they aren't transition levels. The nearest atoms needn't all be bonded.", "host_band_edges_on_r²SCAN's_structure_with_the_mean_potentials_aligned": {"r²SCAN": {"valence_band_top_eV": 0.0, "conduction_band_bottom_eV": 4.55}, "HSE06": {"valence_band_top_eV": -0.7, "conduction_band_bottom_eV": 4.98}}, "host_static_permittivity_in_r²SCAN_principal_values": [14.6, 18.2, 20.1], "r²SCAN": {"moments_and_shares": "within VASP's atomic spheres", "nearest_atoms_of_the_replaced_atom_Å": {"O": [2.04, 2.05, 2.13, 2.14, 2.16, 2.24, 2.25]}, "by_charge": {"+1": {"nearest_atoms_Å": {"O": [2.04, 2.05, 2.07, 2.08, 2.19, 2.22, 2.45]}, "guest_off_its_site_Å": 0.42, "largest_move_of_a_host_atom_Å": 1.33, "the_cell's_moment_μB": 1, "moment_on_the_guest_μB": 0.0, "highest_filled_orbital": {"eV": -0.07, "percent_on_the_guest": 0}, "lowest_empty_orbital": {"eV": 0.98, "percent_on_the_guest": 0}}, "0": {"no_atom_moved_in_this_functional": true, "nearest_atoms_Å": {"O": [2.05, 2.05, 2.1, 2.12, 2.26, 2.3, 2.37]}, "guest_off_its_site_Å": 0.25, "largest_move_of_a_host_atom_Å": 0.83, "the_cell's_moment_μB": 0, "highest_filled_orbital": {"eV": 0.07, "percent_on_the_guest": 0}, "lowest_empty_orbital": {"eV": 3.63, "percent_on_the_guest": 0}}, "-1": {"nearest_atoms_Å": {"O": [2.01, 2.13, 2.14, 2.15, 2.18, 2.26, 2.55]}, "guest_off_its_site_Å": 0.18, "largest_move_of_a_host_atom_Å": 0.15, "percent_of_the_trapped_carrier_on_the_guest": 0}, "-2": {"no_atom_moved_in_this_functional": true, "nearest_atoms_Å": {"O": [2.04, 2.07, 2.16, 2.21, 2.26, 2.31, 2.46]}, "guest_off_its_site_Å": 0.08, "largest_move_of_a_host_atom_Å": 0.13, "the_cell's_moment_μB": 0, "highest_filled_orbital": {"eV": 0.04, "percent_on_the_guest": 0}, "lowest_empty_orbital": {"eV": 4.87, "percent_on_the_guest": 0}}}}, "HSE06": {"moments_and_shares": "Hirshfeld's and Voronoi's, in our DFT code", "nearest_atoms_of_the_replaced_atom_Å": {"O": [2.04, 2.05, 2.13, 2.14, 2.16, 2.24, 2.25]}, "by_charge": {"+2": {"is_settled": false, "nearest_atoms_Å": {"O": [1.98, 2.03, 2.07, 2.21, 2.22, 2.35, 2.66]}, "guest_off_its_site_Å": 0.36, "largest_move_of_a_host_atom_Å": 1.04, "the_cell's_moment_μB": 0, "highest_filled_orbital": {"eV": -0.08, "percent_on_the_guest": 0}, "lowest_empty_orbital": {"eV": 1.62, "percent_on_the_guest": 0}}, "+1": {"nearest_atoms_Å": {"O": [2.02, 2.04, 2.05, 2.06, 2.18, 2.2, 2.43]}, "guest_off_its_site_Å": 0.44, "largest_move_of_a_host_atom_Å": 1.33, "the_cell's_moment_μB": 1, "moment_on_the_guest_μB": 0.01, "highest_filled_orbital": {"eV": -0.06, "percent_on_the_guest": 0}, "lowest_empty_orbital": {"eV": 2.54, "percent_on_the_guest": 1}}, "0": {"nearest_atoms_Å": {"O": [2.03, 2.04, 2.06, 2.11, 2.24, 2.29, 2.35]}, "guest_off_its_site_Å": 0.23, "largest_move_of_a_host_atom_Å": 0.84, "the_cell's_moment_μB": 0, "highest_filled_orbital": {"eV": 0.11, "percent_on_the_guest": 0}, "lowest_empty_orbital": {"eV": 5.42, "percent_on_the_guest": 0}}, "-2": {"nearest_atoms_Å": {"O": [2.03, 2.07, 2.15, 2.2, 2.26, 2.29, 2.46]}, "guest_off_its_site_Å": 0.09, "largest_move_of_a_host_atom_Å": 0.13, "the_cell's_moment_μB": 0, "highest_filled_orbital": {"eV": 0.04, "percent_on_the_guest": 0}, "lowest_empty_orbital": {"eV": 6.04, "percent_on_the_guest": 0}}}}, "DD-RSH-CAM": {"moments_and_shares": "Hirshfeld's and Voronoi's, in our DFT code", "nearest_atoms_of_the_replaced_atom_Å": {"O": [2.05, 2.05, 2.13, 2.14, 2.15, 2.24, 2.25]}, "by_charge": {"+2": {"is_settled": false, "nearest_atoms_Å": {"O": [1.97, 2.03, 2.07, 2.22, 2.23, 2.35, 2.66]}, "guest_off_its_site_Å": 0.37, "largest_move_of_a_host_atom_Å": 1.05, "the_cell's_moment_μB": 0, "highest_filled_orbital": {"eV": -0.09, "percent_on_the_guest": 0}, "lowest_empty_orbital": {"eV": 3.46, "percent_on_the_guest": 0}}, "+1": {"nearest_atoms_Å": {"O": [2.0, 2.03, 2.04, 2.06, 2.18, 2.21, 2.44]}, "guest_off_its_site_Å": 0.46, "largest_move_of_a_host_atom_Å": 1.4, "the_cell's_moment_μB": 1, "moment_on_the_guest_μB": 0.01, "highest_filled_orbital": {"eV": -0.05, "percent_on_the_guest": 0}, "lowest_empty_orbital": {"eV": 4.23, "percent_on_the_guest": 1}}, "0": {"nearest_atoms_Å": {"O": [2.03, 2.03, 2.05, 2.11, 2.24, 2.29, 2.37]}, "guest_off_its_site_Å": 0.24, "largest_move_of_a_host_atom_Å": 0.86, "the_cell's_moment_μB": 0, "highest_filled_orbital": {"eV": 0.08, "percent_on_the_guest": 0}, "lowest_empty_orbital": {"eV": 6.68, "percent_on_the_guest": 0}}, "-2": {"nearest_atoms_Å": {"O": [2.03, 2.07, 2.14, 2.21, 2.26, 2.31, 2.47]}, "guest_off_its_site_Å": 0.09, "largest_move_of_a_host_atom_Å": 0.14, "the_cell's_moment_μB": 0, "highest_filled_orbital": {"eV": 0.03, "percent_on_the_guest": 0}, "lowest_empty_orbital": {"eV": 7.15, "percent_on_the_guest": 0}}}}}, "structure": {"host": {"relaxed_in": "r²SCAN", "relaxed_by": "our DFT code", "cell": {"a": 5.113, "b": 5.182, "c": 5.295, "beta": 99.47}, "sites": [["Hf", "4e", 0.2237, 0.0419, 0.2917], ["O", "4e", 0.052, 0.7423, 0.5215], ["O", "4e", 0.4299, 0.1661, 0.6561]], "starting_structure": "a measured one from the Crystallography Open Database"}, "defect_in_r²SCAN": {"supercell_vectors_Å": [[5.978, -5.182, -5.23], [5.978, 5.182, -5.23], [3.385, 0.0, 10.441]], "the_16_nearest_atoms_from_the_guest_by_charge_Å": {"+1": [["O", -1.31, 1.23, 0.97], ["O", 1.97, 0.1, -0.54], ["O", -0.78, -1.53, 1.17], ["O", -0.34, -1.43, -1.48], ["O", -0.7, 1.18, -1.71], ["O", 1.14, 0.7, 1.77], ["O", 1.85, 1.41, -0.77], ["Hf", -2.3, -0.37, 2.11], ["Hf", -1.83, -2.51, -0.48], ["O", -3.06, -1.03, 0.27], ["Hf", -1.82, 2.65, -0.49], ["Hf", -0.01, 2.21, 2.49], ["Hf", -1.36, -0.34, -3.06], ["Hf", 2.85, -0.22, 2.2], ["Hf", 0.77, 2.26, -2.73], ["O", 1.7, -1.83, 2.75]], "0": [["O", -0.63, -1.29, -1.46], ["O", 1.82, -0.9, 0.32], ["O", 1.18, 1.73, 0.11], ["O", -1.08, -1.35, 1.23], ["O", 1.08, 1.25, 1.54], ["O", -1.54, 1.34, 1.05], ["O", -0.98, 1.33, -1.7], ["Hf", -2.15, -2.34, -0.43], ["Hf", 2.6, -0.23, 2.1], ["Hf", -2.61, -0.22, 2.19], ["Hf", -1.69, -0.2, -3.04], ["Hf", -2.08, 2.77, -0.43], ["O", -3.39, -0.92, 0.35], ["O", 1.3, -1.57, 2.92], ["Hf", -0.44, 2.43, 2.56], ["O", 2.22, -1.72, -2.35]], "-1": [["O", 1.75, -0.97, 0.19], ["O", 0.76, 0.84, 1.81], ["O", 1.18, 1.57, -0.84], ["O", -0.7, -1.34, -1.53], ["O", -1.16, -1.46, 1.14], ["O", -1.64, 1.27, 0.9], ["O", -1.21, 1.29, -1.84], ["Hf", 2.4, -0.28, 2.03], ["Hf", -2.22, -2.41, -0.53], ["Hf", -2.66, -0.27, 2.05], ["Hf", -0.46, 2.26, 2.48], ["Hf", -2.21, 2.68, -0.53], ["O", 1.26, -1.79, 2.8], ["O", -3.45, -0.94, 0.19], ["Hf", -1.78, -0.27, -3.11], ["Hf", 0.38, 2.32, -2.76]], "-2": [["O", 1.72, -1.07, 0.26], ["O", 1.1, 1.57, -0.78], ["O", 0.7, 0.7, 1.92], ["O", -0.74, -1.45, -1.49], ["O", -1.68, 1.16, 0.97], ["O", -1.2, -1.57, 1.18], ["O", -1.28, 1.14, -1.76], ["Hf", 2.36, -0.39, 2.09], ["Hf", -0.49, 2.15, 2.55], ["Hf", -2.25, -2.51, -0.48], ["Hf", 0.38, 2.16, -2.62], ["Hf", -2.24, 2.56, -0.47], ["Hf", -2.68, -0.38, 2.11], ["Hf", -1.83, -0.38, -3.07], ["O", -3.48, -1.04, 0.23], ["O", 1.22, -1.92, 2.86]]}}}, "notes": {"on all the methods": ["Charges from +2 to −2 were calculated, in a supercell of 72 atoms whose images lie 9.5 Å apart. There, at one mean-value k-point, away from Γ, VASP relaxed 82 defect structures with PBEsol, and then, with r²SCAN, the best at each charge that the defect held. A relaxation stops, often at its first step in the second functional, once it is predicted to gain under 4 meV more in the first or 8 meV in the second (16 after its first step), and that gain is counted. One that runs out of steps may have up to 50 meV left. The size correction (after Kumagai and Oba) uses a static permittivity of 15 to 20 by axis. Of the structures in PBEsol, 28 began from random distortions, at charges of +1, 0 and −2, and 22 of these came to no usable end. Where PBEsol left other forms near the best there, the lowest few were relaxed in r²SCAN too. That stage found no clearly lower state that is counted.", "Only the nearest neighbours are listed, so longer bonds may be left out.", "Every value leaves out spin–orbit coupling, which in r²SCAN hardly changes the host's gap.", "The host was relaxed with its symmetry kept. On a coarser k-mesh that both codes took, VASP's gap with the supercell's PAW files differs from our DFT code's in HSE06 by −0.087 eV (−1.5%), and in DD-RSH-CAM by −0.165 eV (−2.4%). The conduction-band bottom is set by our DFT code's gap, so depths below it from VASP's cells would change by as much against VASP's own.", "DD-RSH-CAM's share of exact exchange comes from the electronic permittivity in r²SCAN, and wasn't made self-consistent. Fitted to the screening in the random-phase approximation on r²SCAN's bands, its inverse range is 1.51 Å⁻¹.", "The search can still miss a lower structure. In 91 settled defects of a random sample, twelve further random starting structures at each charge that they held lowered the least energy at some Fermi level by over 0.1 eV in 11, in r²SCAN's first supercell. The median of those falls was 0.4 eV (17% of the gap), and the largest 1.9 eV. Counting unstable charges too, 27 of 424 states fell by over 0.1 eV. This record's values include no such further random structures.", "To scale any error here, 0.1 eV is 1.8% of this crystal's gap in HSE06. The tests and other runs of ours that the methods' notes cite mostly used earlier builds of the programs."], "on r²SCAN": ["Aligned by the mean electrostatic potential, HSE06's valence-band top lies 0.70 eV below r²SCAN's, and its conduction-band bottom 0.43 eV above r²SCAN's, whose gap is 4.55 eV with the supercell's settings. Unless it is said below, a deep level stays put while those edges move, so its depth changes by that edge's shift.", "With r²SCAN, VASP also relaxed the states that are stable or nearly so in a larger supercell, of 144 atoms whose images lie 12.4 Å apart, and corrected them likewise. That changed their energies by +0.05 eV at +1, +0.05 eV at 0, +0.03 eV at −1 with the hole trapped and +0.04 eV at −2. The results include those changes, while the structures and the relaxation that follows a capture are the first cell's. Any other charge takes the change of the nearest one that was repeated without a trapped carrier. Counting from the valence-band top, the first cell alone gave (+1/0) at 0.73 eV; (0/−1) unsettled at 0.96 eV; (−1/−2) at 1.31 eV.", "The level (0/−1) isn't settled, since if the localised hole comes out too deep, it comes out too near the valence band. The crossing (0/−2) doesn't depend on that, and lies 1.13 eV above the valence-band top. At the level (−1/−2) the hole is localised on a single O (one with 2 Hf and 1 Mg neighbours). Its energy is taken from the orbital that it empties, in the distorted cell with that orbital filled, since r²SCAN would spread it out, and moves with the valence-band top from r²SCAN to HSE06.", "At a charge of −2, it has 7 O at 2.04 to 2.46 Å, where Hf had 7 O at 2.04 to 2.25 Å. At a charge of 0, it has 7 O at 2.05 to 2.37 Å, where Hf had 7 O at 2.04 to 2.25 Å, and one O atom has moved 0.8 Å off its site, and two O have formed a bond of 1.51 Å. At a charge of +1, with one unpaired electron and 82% of the atoms' spin on two O, it has 7 O at 2.04 to 2.45 Å, where Hf had 7 O at 2.04 to 2.25 Å, and lies 0.4 Å off the site, and one O atom has moved 1.3 Å off its site, and two O have formed a bond of 1.33 Å. At a charge of −1 the defect has the localised hole. 75% of its orbital is on one O. The O's 2 bonds to Hf, of 1.99 to 2.06 Å, lengthen by 0.16 Å, and its bond to Mg, of 2.07 Å, lengthens by 0.07 Å.", "At a charge of −1 the defect can capture an electron from the conduction-band bottom, which frees 4.37 eV. The atoms then move, by 2.8 amu^½ Å in mass-weighted distance, and give 1.26 eV to phonons, so the emission peaks at 3.11 eV. Of that relaxation, 0.37 eV is the correction for the cell's size, mostly for the ions' polarisation beyond it. The motion and its forces are only those within the cell. By the forces that set off that motion, the phonons' mean energy is 51 meV, and so the Huang–Rhys factor is 25. That makes the band 0.60 eV wide at half its height in the cold, and 0.69 eV at 300 K. The two states' parabolas cross 1.9 eV up, which is the classical barrier to capture without light. Any error in HSE06's gap passes into these energies. Stiff modes rule the phonons' mean energy, so the Huang–Rhys factor is a lower bound. In our tests of an earlier version of this method in GaN, emission peaks were 0.15 to 0.9 eV too low, or 4 to 26% of its gap.", "By this method a hole also traps itself in the perfect crystal, by 0.40 eV, so no more than the rest of its depth binds it to the defect.", "These numbers aren't settled, and are only for information. Counted from the valence-band top, the runs put the level (0/−1) at 0.94 eV.", "O₂ is taken as no richer than at 1000 K and 1 bar, and all else is at 0 K. With the Fermi level less than 2.85 eV below the conduction-band bottom its energy is below zero, so it would form until it had pushed the Fermi level back.", "The charges 0 and −1 are stable by 0.19 eV at most, which is within this method's error, so they may not all be stable. HSE06 often makes so wide a gap too narrow, by a few tenths of an eV or, in the widest, by over 2 eV, so levels may lie further from one edge or both than is given, and one just inside the true gap may be missed. The edges' error also passes into the formation energies of charged states, and of those with a shallow or localised carrier.", "The chemical potentials rest on energies at 0 K in r²SCAN, by our DFT code, of the elements, the host and any competing phases, each relaxed within its symmetry and searched for lower magnetic states in small cells. Those phases were picked from lists of known and predicted crystals by earlier calculations and learned potentials' estimates, so one may have been missed. Unmeasured cells that seem to be only the host with a little of the guest weren't counted.", "Between the charges +1 and 0 this Mg's Bader charge changes by only 0.01 e, so the carriers that make that difference probably lie mostly on the host's atoms.", "Between the charges 0 and −2 this Mg's Bader charge changes by only 0.01 e, so the carriers that make that difference probably lie mostly on the host's atoms.", "This Mg has no valence electron left to give once the defect's charge is −2, so at 0 the further holes are on the host's atoms."], "on HSE06": ["Our DFT code then relaxed the perfect cell and seven of the defect's structures in HSE06, on the same lattice. The perfect cell's atoms hardly moved. The valence-band top and the gap of 5.72 eV are HSE06's by our DFT code for the crystal's own cell, whose atoms were relaxed likewise, but on a k-mesh and with its symmetry kept. That widened the gap by 0.04 eV.", "At a charge of +2 the last holes include some on the host's atoms, up to 4.8 Å from the guest. Their level of 0.16 eV is hardly deeper, if at all, than that of a hole in the perfect crystal, which we estimate at 0.17 eV. So that charge isn't counted. Whether a charge more positive than +1 is stable isn't known.", "At each structure's end our DFT code searched for a lower electronic state, with the net spin free. The atoms were held in that search, so it can miss a state that is lower only once they have moved. At a charge of +2 the state that counts is that search's, with opposed moments and no net spin, and lies 0.30 eV below the state with no net spin from which the search began, which is part of its gain on relaxing.", "At a charge of +2 the defect was also relaxed from the structure and spin that it has in DD-RSH-CAM, which gave no clearly lower state that it holds tightly.", "With r²SCAN, VASP also relaxed the states that are stable or nearly so in a larger supercell, of 144 atoms whose images lie 12.4 Å apart, and corrected them likewise. That changed their energies by +0.05 eV at +1, +0.05 eV at 0, +0.03 eV at −1 and +0.04 eV at −2. HSE06 wasn't run in that cell, and its energies at those charges are given the same changes. Any other charge takes the change of the nearest one that was repeated without a trapped carrier. Where its own hole is spread and not trapped, that state takes the change of the one without it.", "As the Fermi level rises through the gap, the defect's charge seems to go from +2 to +1, then 0, then −2. (+2/+1) isn't settled, and came out 0.16 eV above the valence-band top and 5.57 eV below the conduction-band bottom. (+1/0) lies 0.88 eV above the valence-band top and 4.85 eV below the conduction-band bottom. (0/−2) lies 1.33 eV above the valence-band top and 4.39 eV below the conduction-band bottom. It takes more than one electron at once (negative U), and there the charge −1 lies 0.31 eV higher.", "Counting from the valence-band top, the study from r²SCAN's energies, in HSE06's gap of 5.68 eV on r²SCAN's structure, has (+1/0) at 0.72 eV; (0/−1) unsettled at 0.94 eV; (−1/−2) at 1.31 eV. That study's energy at a charge of −1 isn't plain r²SCAN's, whose self-interaction tends to spread a carrier. The trapped hole's energy is taken from its orbital, as calculated in the same structure without that carrier.", "At a charge of −2, it has 7 O at 2.03 to 2.46 Å, where Hf had 7 O at 2.04 to 2.24 Å. At a charge of 0, it has 7 O at 2.03 to 2.35 Å, where Hf had 7 O at 2.04 to 2.24 Å, and one O atom has moved 0.8 Å off its site, and two O have formed a bond of 1.47 Å. At a charge of +1, with one unpaired electron and 87% of the atoms' spin on two O, it has 7 O at 2.02 to 2.43 Å, where Hf had 7 O at 2.04 to 2.24 Å, and lies 0.4 Å off the site, and one O atom has moved 1.3 Å off its site, and two O have formed a bond of 1.32 Å. At a charge of +2, it has 6 O at 1.98 to 2.35 Å, where Hf had 7 O at 2.04 to 2.24 Å (of which 1 O is now 2.66 Å away), and lies 0.4 Å off the site, and 2 O atoms have moved 0.9 to 1.0 Å off their sites, and two O have formed a bond of 1.30 Å.", "The defect's own relaxation in HSE06 gained 0.93 eV at +2, 0.05 eV at +1, 0.05 eV at 0, 0.01 eV at −1 and 0.01 eV at −2. With self-interaction taken out, the study in r²SCAN traps a hole 1.31 eV from the valence-band top, at a charge of −1. Methods can differ by half an eV or more on such a carrier, even on one structure.", "The following capture's numbers are only for information, and aren't settled, since one of its two states isn't counted as stable. At a charge of 0 the defect can capture an electron from the conduction-band bottom, which frees 4.08 eV. The atoms then move, by 5.9 amu^½ Å in mass-weighted distance, and give 4.04 eV to phonons, so the emission peaks at 0.04 eV. Of that relaxation, 0.29 eV is the correction for the cell's size, mostly for the ions' polarisation beyond it. The motion and its forces are only those within the cell. By the forces that set off that motion, the phonons' mean energy is 53 meV, and so the Huang–Rhys factor is 76. That makes the band 1.09 eV wide at half its height in the cold, and 1.24 eV at 300 K. The two states' parabolas cross 0.00 eV up, which is the classical barrier to capture without light. Any error in HSE06's gap passes into these energies. This capture is at the level (0/−1), 1.64 eV above the valence-band top and 4.08 eV below the conduction-band bottom. That isn't among the levels above, since the state at a charge of −1 misses being stable by 0.31 eV where it comes nearest. In that state, with one unpaired electron and 80% of the atoms' spin on one O, it has 6 O at 2.01 to 2.25 Å, where Hf had 7 O at 2.04 to 2.24 Å (of which 1 O is now 2.54 Å away).", "That near the valence-band top, and at so high a charge, (+2/+1) may not lie in the gap at all, given the error of the correction for the cell's size.", "HSE06 often makes so wide a gap too narrow, by a few tenths of an eV or, in the widest, by over 2 eV, so levels may lie further from one edge or both than is given, and one just inside the true gap may be missed.", "The search can miss holes that are trapped on separate anions, and the hybrid was given a further start for them only where its notes say so, on one choice of atoms. So a state with several holes may lie lower than any here, by some tenths of an eV or more, which would move or add levels on the valence band's side.", "This Mg has no valence electron left to give once the defect's charge is −2, so at 0 and +2 the further holes are on the host's atoms."], "on DD-RSH-CAM": ["Our DFT code then relaxed the perfect cell and seven of the defect's structures in DD-RSH-CAM, on the same lattice. The perfect cell's atoms moved by up to 0.02 Å, which gained 0.04 eV, and the defect's structures were given the same moves beforehand. The valence-band top and the gap of 6.84 eV are DD-RSH-CAM's by our DFT code for the crystal's own cell, whose atoms were relaxed likewise, but on a k-mesh and with its symmetry kept. That widened the gap by 0.09 eV. DD-RSH-CAM's share of exact exchange falls from 100% at short range to 22% at long range, which is the inverse of the crystal's electronic permittivity, and is half way between at 0.3 Å. Where a band edge is made of d levels whose shell isn't full, DD-RSH-CAM's gap can be far too wide: by 1 to 3 eV in the monoxides from MnO to NiO (Liu et al., 2020, J. Phys.: Condens. Matter 32, 015502). In our tests it is 0.7 eV too wide in TiO₂, whose shell is empty, and in LiCoO₂, whose cobalt has no moment, it is 6.5 eV where HSE06 gives 4.2.", "At a charge of +2 the last holes include some on the host's atoms, up to 4.9 Å from the guest. Their level of 0.97 eV is hardly deeper, if at all, than that of a hole in the perfect crystal, which we estimate at 1.05 eV. So that charge isn't counted. Whether a charge more positive than +1 is stable isn't known.", "At each structure's end our DFT code searched for a lower electronic state, with the net spin free. The atoms were held in that search, so it can miss a state that is lower only once they have moved. For the states that count it found none more than 0.03 eV lower.", "At a charge of +2 the defect was also relaxed from the structure and spin that it has in HSE06, which gave the state that counts, whose gain on relaxing is from there.", "With r²SCAN, VASP also relaxed the states that are stable or nearly so in a larger supercell, of 144 atoms whose images lie 12.4 Å apart, and corrected them likewise. That changed their energies by +0.05 eV at +1, +0.05 eV at 0, +0.03 eV at −1 and +0.04 eV at −2. DD-RSH-CAM wasn't run in that cell, and its energies at those charges are given the same changes. Any other charge takes the change of the nearest one that was repeated without a trapped carrier. Where its own hole is spread and not trapped, that state takes the change of the one without it.", "As the Fermi level rises through the gap, the defect's charge seems to go from +2 to +1, then 0, then −2. (+2/+1) isn't settled, and came out 0.97 eV above the valence-band top and 5.87 eV below the conduction-band bottom. (+1/0) lies 1.70 eV above the valence-band top and 5.14 eV below the conduction-band bottom. (0/−2) lies 2.08 eV above the valence-band top and 4.77 eV below the conduction-band bottom. It takes more than one electron at once (negative U), and there the charge −1 lies 0.11 eV higher.", "Counting from the valence-band top, the study from r²SCAN's energies, in HSE06's gap of 5.7 eV, has (+1/0) at 0.72 eV; (0/−1) unsettled at 0.94 eV; (−1/−2) at 1.31 eV. That puts (+1/0) 4.96 eV and (−1/−2) 4.37 eV below HSE06's conduction-band bottom. That study's energy at a charge of −1 isn't plain r²SCAN's, whose self-interaction tends to spread a carrier. The trapped hole's energy is taken from its orbital, as calculated in the same structure without that carrier.", "At a charge of −2, it has 7 O at 2.03 to 2.47 Å, where Hf had 7 O at 2.04 to 2.25 Å. At a charge of 0, it has 7 O at 2.03 to 2.37 Å, where Hf had 7 O at 2.04 to 2.25 Å, and one O atom has moved 0.9 Å off its site, and two O have formed a bond of 1.45 Å. At a charge of +1, with one unpaired electron and 90% of the atoms' spin on two O, it has 6 O at 2.00 to 2.21 Å, where Hf had 7 O at 2.04 to 2.25 Å (of which 1 O is now 2.44 Å away), and lies 0.5 Å off the site, and one O atom has moved 1.4 Å off its site, and two O have formed a bond of 1.29 Å. At a charge of +2, it has 6 O at 1.97 to 2.35 Å, where Hf had 7 O at 2.04 to 2.25 Å (of which 1 O is now 2.66 Å away), and lies 0.4 Å off the site, and 2 O atoms have moved 0.8 to 1.1 Å off their sites, and two O have formed a bond of 1.30 Å.", "The defect's own relaxation in DD-RSH-CAM gained 0.04 eV at +2, 0.10 eV at +1, 0.07 eV at 0, 0.03 eV at −1 and 0.01 eV at −2. With self-interaction taken out, the study in r²SCAN traps a hole 1.31 eV from the valence-band top, at a charge of −1. Methods can differ by half an eV or more on such a carrier, even on one structure.", "The following capture's numbers are only for information, and aren't settled, since one of its two states isn't counted as stable. At a charge of 0 the defect can capture an electron from the conduction-band bottom, which frees 4.66 eV. The atoms then move, by 5.9 amu^½ Å in mass-weighted distance, and give 4.42 eV to phonons, so the emission peaks at 0.24 eV. Of that relaxation, 0.31 eV is the correction for the cell's size, mostly for the ions' polarisation beyond it. The motion and its forces are only those within the cell. By the forces that set off that motion, the phonons' mean energy is 45 meV, and so the Huang–Rhys factor is 98. That makes the band 1.05 eV wide at half its height in the cold, and 1.25 eV at 300 K. The two states' parabolas cross 0.00 eV up, which is the classical barrier to capture without light. Any error in DD-RSH-CAM's gap passes into these energies. This capture is at the level (0/−1), 2.18 eV above the valence-band top and 4.66 eV below the conduction-band bottom. That isn't among the levels above, since the state at a charge of −1 misses being stable by 0.11 eV where it comes nearest. In that state, with one unpaired electron and 86% of the atoms' spin on one O, it has 6 O at 2.00 to 2.24 Å, where Hf had 7 O at 2.04 to 2.25 Å (of which 1 O is now 2.57 Å away).", "The search can miss holes that are trapped on separate anions, and the hybrid was given a further start for them only where its notes say so, on one choice of atoms. So a state with several holes may lie lower than any here, by some tenths of an eV or more, which would move or add levels on the valence band's side.", "This Mg has no valence electron left to give once the defect's charge is −2, so at 0 and +2 the further holes are on the host's atoms."]}, "run_times": ["HSE06 single point, with a search for lower states, in our DFT code (72 atoms): 22 s on one H100.", "HSE06 relaxation, with a search for lower states, in our DFT code, 2 runs (72 atoms): 14 to 54 s each on one H100.", "HSE06 band edges of the host in our DFT code (12 atoms): 18 s on 16 vCPUs (AMD EPYC).", "HSE06 relaxation of the host's own cell in our DFT code (12 atoms): 77 s on 8 vCPUs (AMD EPYC).", "HSE06 band edges of the host in our DFT code (12 atoms): 34 s on 8 vCPUs (AMD EPYC).", "HSE06 relaxation, with a search for lower states, in our DFT code, 3 runs (72 atoms): 830 to 3,442 s each on 8 vCPUs (AMD EPYC, Intel Xeon).", "HSE06 relaxation, with a search for lower states, in our DFT code, 3 runs (72 atoms): 26 to 28 s each on one H200.", "DD-RSH-CAM single point, with a search for lower states, in our DFT code (72 atoms): 31 s on one H100.", "DD-RSH-CAM relaxation, with a search for lower states, in our DFT code, 2 runs (72 atoms): 22 to 73 s each on one H100.", "DD-RSH-CAM band edges of the host in our DFT code (12 atoms): 44 s on 16 vCPUs (AMD EPYC).", "DD-RSH-CAM relaxation of the host's own cell in our DFT code (12 atoms): 110 s on 8 vCPUs (AMD EPYC).", "DD-RSH-CAM band edges of the host in our DFT code (12 atoms): 155 s on 8 vCPUs (Intel Xeon).", "DD-RSH-CAM relaxation, with a search for lower states, in our DFT code, 2 runs (72 atoms): 1,302 to 1,665 s each on 8 vCPUs (AMD EPYC, Intel Xeon).", "DD-RSH-CAM relaxation, with a search for lower states, in our DFT code, 5 runs (72 atoms): 27 to 69 s each on one H200.", "HSE06 single point, with a search for lower states, in our DFT code (72 atoms): 22 s on one H200.", "DD-RSH-CAM single point, with a search for lower states, in our DFT code (72 atoms): 32 s on one H200.", "HSE06 single point of a reference in our DFT code, 2 runs (2 atoms): 24 to 61 s each on 8 vCPUs (AMD EPYC).", "r²SCAN single point, with a search for lower states, in our DFT code, 5 runs (72 atoms): 40 to 125 s each on 8 vCPUs (AMD EPYC, Intel Xeon).", "r²SCAN single point of a reference in our DFT code, 2 runs (2 atoms): 4 to 7 s each on 8 vCPUs (AMD EPYC).", "G₀W₀ of the host in our DFT code (12 atoms): 7 s on 32 vCPUs (AMD EPYC).", "G₀W₀ of a doped supercell in our DFT code (72 atoms): 79 s on 16 vCPUs (AMD EPYC)."]}